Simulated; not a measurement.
{"formula": "MgCoSi2O6", "space_group": "C2/c", "property": "effective masses", "method": {"name": "r²SCAN+U without spin–orbit coupling or phonons, as the bare bands' conductivity masses, averaged over each edge's carriers at 300 K", "program": "The DFT code and BoltzTraP2 26.3.1"}, "notes": ["A carrier's mass is the harmonic mean over directions.", "The distance to the next band is the least at one k-point, among the states within 0.1 eV of the edge.", "The moments are held in their order, which a real crystal may have lost at 300 K. Another order, even of nearly the same energy, can halve or double a heavy mass.", "Values are capped at 50 mₑ. A heavier mass is only rough, and the interpolation's noise can make it far too light.", "These masses can depend strongly on the U, and with the same U two codes differed by a quarter in one of our tests. Real carriers in such a crystal may hop as small polarons, which are left out.", "The remaining notes are on the crystal's structure and ground state.", "In our tests on oxides, the gap in r²SCAN with a U missed measured ones by 0.5 eV on average, and was about as often too wide as too narrow.", "r²SCAN+U can choose the wrong magnetic order, or give one to a crystal that really has none."], "caution": "Some of these results are doubtful; see the notes after them.", "structure": {"cell": {"a": 9.428, "b": 8.888, "c": 4.994, "beta": 102.04}, "sites": [["Mg", "4e", 0, 0.2693, 0.25], ["Co", "4e", 0, 0.9043, 0.25], ["Si", "8f", 0.2005, 0.4102, 0.7859], ["O", "8f", 0.1238, 0.0942, 0.1455], ["O", "8f", 0.1199, 0.2685, 0.6301], ["O", "8f", 0.1475, 0.4416, 1.0809]], "relaxed_in": "r²SCAN+U (U = 2.3 eV on Co)", "starting_structure": "a calculated one from the Materials Project"}, "values": {"electron_mass_mₑ": "over 50", "electron_masses_by_direction_mₑ": {"along c": 37, "normal to the bc plane": "over 50", "along b": "over 50"}, "electron_density_of_states_mass_mₑ": 24, "effective_density_of_conduction_states_at_300_K_per_cm3": 2.9e+21, "distance_to_the_next_conduction_band_of_its_spin_eV": 0.0, "hole_mass_mₑ": 14, "hole_masses_by_direction_mₑ": {"along c": 5.2, "along b": 43, "normal to the bc plane": "over 50"}, "hole_density_of_states_mass_mₑ": 10, "effective_density_of_valence_states_at_300_K_per_cm3": 7.9e+20, "distance_to_the_next_valence_band_of_its_spin_eV": 0.15}, "ground_state": {"method": "r²SCAN+U", "program": "dft", "energy_above_hull_meV_per_atom": 20, "magnetic_order": "antiferromagnetic"}, "notes_on_the_results": {"notes": ["Electrons: 37.0 mₑ along c, 1700 normal to the bc plane and 3300 along b, with a harmonic mean of 110. Their density-of-states mass, with all bands and valleys, is 23.7 mₑ. At the edge's own wavevector, the next band of its spin lies 0.12 eV higher. Among the states within 0.1 eV of the edge, that vertical distance falls to zero.", "Holes: 5.24 mₑ along c, 43.3 along b and 570 normal to the bc plane, with a harmonic mean of 13.9. Their density-of-states mass, with all bands and valleys, is 9.96 mₑ. At the edge's own wavevector, the next band of its spin lies 0.32 eV lower. Among the states within 0.1 eV of the edge, that vertical distance falls to about 0.15 eV.", "The magnetic cell is twice as large as the crystal's primitive cell. That folds the bands, so the next band can be the same one, brought from another wavevector.", "The interpolation failed our checks on a uniform k-mesh of 144 points, so these masses are from one of 360, with any finer points near the band edges.", "The remaining notes are on the crystal's structure and ground state.", "The crystal's relaxation moved far from the starting structure.", "The crystal lies 20 meV per atom above another structure of this formula, one from the Materials Project in space group Pbca."], "on_the_method": {"known_error": "We have no test on magnets or on bands as narrow as its electrons' and holes', whose masses depend strongly on the functional and the U, and whose real carriers often hop as small polarons."}}, "run_times": {"this_property": ["r²SCAN+U single point with band energies, 8 runs (40 atoms, 96 k-points, spin-polarised): from 31 s (bands at 61 k-points) to 2.6 min (bands at 320 k-points) on 16 vCPUs (AMD EPYC), summing to 14 min.", "BoltzTraP2, band interpolation and Boltzmann transport, 2 runs (40 atoms, 12 bands): 6 s (81 irreducible k-points) and 6 s (316 irreducible k-points) on 4 vCPUs (AMD EPYC).", "Together these used 3.6 vCPU-hours."]}}